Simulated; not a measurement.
{"formula": "La2CoCrO6", "space_group": "R-3", "property": "band gap and magnetic moments under pressure", "method": {"name": "r²SCAN+U (U = 2.3 eV on Co and 1 eV on Cr), from cells of slightly less and more volume with the shape and atoms relaxed, at 0 K", "program": "dft", "known_error": "In our tests of r²SCAN on nine mostly stiff crystals without moments, the gap's dE/d ln V was on average 1.0 eV from the measured one and its dE/dP 7 meV per GPa, though a soft crystal's error per GPa can be many times that, and those tests say nothing of a magnet's slopes."}, "notes": ["The remaining notes are on the crystal's structure and ground state.", "In our tests on oxides, the gap in r²SCAN with a U missed measured ones by 0.5 eV on average, and was about as often too wide as too narrow.", "r²SCAN+U can choose the wrong magnetic order, or give one to a crystal that really has none."], "caution": "Some of these results are doubtful; see the notes after them.", "values": {"gap_slope_with_pressure_meV_per_GPa": 2.0, "gap_slope_with_log_volume_eV": -0.38, "least_direct_gap_slope_with_log_volume_eV": -0.38, "log_moment_slope_with_log_volume": 0.99, "hydrostatic_bulk_modulus_GPa": 188}, "structure": {"cell": {"a": 5.486, "c": 13.17}, "sites": [["La", "6c", 0, 0, 0.2494], ["Co", "3a", 0, 0, 0], ["Cr", "3b", 0, 0, 0.5], ["O", "18f", 0.0043, 0.444, 0.7493]], "relaxed_in": "r²SCAN+U (U = 2.3 eV on Co and 1 eV on Cr)", "starting_structure": "a calculated one from the Alexandria database"}, "ground_state": {"method": "r²SCAN+U", "program": "dft", "energy_above_hull_meV_per_atom": 0, "band_gap_eV": 1.65, "magnetic_order": "ferromagnetic"}, "notes_on_the_results": {"notes": ["With 2% less and more volume (steps of 0.02 in ln V), and the shape and atoms relaxed, in the same magnetic order, the pressure changes by +3.93 and −3.60 GPa, which is a bulk modulus of 188 GPa. Each 1% of volume changes a by 0.33% and c by 0.35%.", "The r²SCAN+U gap changes by +6 meV when squeezed and by −9 meV when stretched, so dE/d ln V is −0.38 eV and dE/dP is 2.0 meV per GPa.", "The gap stays direct, so the least direct gap has nearly the same slope.", "The integral of the spin density's size, which is 0.40 μB per atom, changes by −2.04% when squeezed and by +1.91% when stretched, so d ln m/d ln V is 0.99. The net moment doesn't change.", "A slope of under 1 eV in the volume is within the method's error, so even its sign is unsure."]}, "run_times": {"this_property": ["r²SCAN+U relaxation in a fixed cell, 5 runs (10 atoms, 7×7×7 k-mesh, spin-polarised): from 13 s (1 step) to 31 s (4 steps) on 16 vCPUs, summing to 97 s.", "r²SCAN+U single point with band energies, 3 runs (10 atoms, 7×7×7 k-mesh, spin-polarised): from 10 s (bands at 47 k-points) to 11 s (bands at 49 k-points) on 16 vCPUs (AMD EPYC), summing to 32 s.", "Together these used 34 vCPU-minutes."]}}